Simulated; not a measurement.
{"series": "A molecule breaks one of a surface atom's bonds (the proton's relay: none; the surface: Si(111), with one H on each top Si atom; the site: 1; the bond: to *Si (a back bond); the atom's end groups: HCl₂; the atom's bonds to the solid: 1; the added atom: Ge)", "what_changes": "the etchant", "about": "These values are gathered from the members' own records, and the series may have further members that aren't given here. A pair of members is compared in the methods that have both. The methods disagree on it if two put it in opposite orders, each by more than any stated margin, and it's otherwise too close to tell if one is within that margin. Signs are counted likewise. A percentage is null where the mean size is within the margin. Agreement between methods doesn't show that they're right.", "quantities": [{"quantity": "the barrier from the lowest earlier minimum on the surface to the saddle, in eV", "methods_and_checks": ["Plane-wave PAW DFT on slabs in VASP 6.6.1, with no zero-point terms. A learned potential proposed the structures, r²SCAN+rVV10 converged them, and any other method is a single point on those. Where 17 saddles from the same search were set against experiments, mostly for small molecules on silicon and metals, r²SCAN+rVV10's energy from the gas was off by 0.38 eV on average (70% of their mean size), and too low in 16. Against seven measured activation energies of eliminations from silanes, halodisilanes and germanes in the gas, r²SCAN+rVV10 with zero-point terms was off by 0.18 eV on average (8%), and missed our mark on the changes between like reactions (0.28 eV off, or about 100% of their mean size). On those molecules ωB97M-V (7%) and CCSD(T) (5%) met our marks. The highest step of one atom's removal didn't predict the measured activation energies of eight whole etches of Si and SiO₂, and missed our mark. Three of those, all by halogens or their atoms, had a stage for which no path to a stable product was found, and the other five were off by 0.8 eV on average (about 80%). These checks, and any counts of repeated searches, are from calculations in our DFT code, another code. The quickest 26 of 28 steps that were searched afresh in both codes had the same sort of outcome, though in one a search found only a part of the path. Their r²SCAN+rVV10 barriers and other energies differed by a mean 0.018 eV (under 2%), and by at most 0.05 eV but for two reaction energies (0.13 and 0.28 eV), whose searches probably found different products. The other 2 weren't compared. RPBE has no dispersion term, so can put a state that dispersion binds, as it does a large adsorbed molecule, far too high. The methods' agreement is therefore also counted without it. A value “on a cluster” is a hybrid's on the slab, corrected to the named method on a cluster that is cut from it, and so isn't independent of that hybrid's."], "members": [{"member": "HCl", "r²SCAN+rVV10": 1.95, "CCSD(T) on a cluster": 2.31, "HSE06-D3(BJ)": 2.08, "rev-vdW-DF2": 1.88, "RPBE": 2.07, "ωB97M-V on a cluster": 2.26}, {"member": "HF", "r²SCAN+rVV10": 2.02, "CCSD(T) on a cluster": 2.42, "HSE06-D3(BJ)": 2.23, "rev-vdW-DF2": 1.98, "RPBE": 2.03, "ωB97M-V on a cluster": 2.31}, {"member": "H₂O", "r²SCAN+rVV10": 2.02, "CCSD(T) on a cluster": 2.3, "HSE06-D3(BJ)": 2.11, "rev-vdW-DF2": 1.97, "RPBE": 1.91, "ωB97M-V on a cluster": 2.21}], "agreement": {"margin": 0.03, "all methods but CCSD(T) on a cluster and RPBE and ωB97M-V on a cluster": {"on_each_member's_sign": {"agree": 3, "disagree": 0}, "on_each_pair's_order": {"agree": 1, "disagree": 0, "too_close_to_tell": 2}}, "all methods": {"on_each_member's_sign": {"agree": 3, "disagree": 0}, "on_each_pair's_order": {"agree": 0, "disagree": 2, "too_close_to_tell": 1}}, "HSE06-D3(BJ) against r²SCAN+rVV10": {"on_each_member's_sign": {"agree": 3, "disagree": 0}, "on_each_pair's_order": {"agree": 1, "disagree": 0, "too_close_to_tell": 2}, "mean_difference": 0.143, "mean_absolute_difference_as_percent_of_the_mean_size": 7.2, "mean_absolute_difference_in_changes_between_members_as_percent_of_their_mean_size": 171.4}, "rev-vdW-DF2 against r²SCAN+rVV10": {"on_each_member's_sign": {"agree": 3, "disagree": 0}, "on_each_pair's_order": {"agree": 2, "disagree": 0, "too_close_to_tell": 1}, "mean_difference": -0.0533, "mean_absolute_difference_as_percent_of_the_mean_size": 2.7, "mean_absolute_difference_in_changes_between_members_as_percent_of_their_mean_size": 42.9}, "CCSD(T) on a cluster against r²SCAN+rVV10": {"on_each_member's_sign": {"agree": 3, "disagree": 0}, "on_each_pair's_order": {"agree": 1, "disagree": 0, "too_close_to_tell": 2}, "mean_difference": 0.347, "mean_absolute_difference_as_percent_of_the_mean_size": 17.4, "mean_absolute_difference_in_changes_between_members_as_percent_of_their_mean_size": 171.4}, "RPBE against r²SCAN+rVV10": {"on_each_member's_sign": {"agree": 3, "disagree": 0}, "on_each_pair's_order": {"agree": 0, "disagree": 2, "too_close_to_tell": 1}, "mean_difference": 0.00667, "mean_absolute_difference_as_percent_of_the_mean_size": 4.0, "mean_absolute_difference_in_changes_between_members_as_percent_of_their_mean_size": 328.6}, "ωB97M-V on a cluster against r²SCAN+rVV10": {"on_each_member's_sign": {"agree": 3, "disagree": 0}, "on_each_pair's_order": {"agree": 1, "disagree": 1, "too_close_to_tell": 1}, "mean_difference": 0.263, "mean_absolute_difference_as_percent_of_the_mean_size": 13.2, "mean_absolute_difference_in_changes_between_members_as_percent_of_their_mean_size": 171.4}}}, {"quantity": "the largest rise on the whole way from the reactants to the products, any desorption included, in eV", "methods_and_checks": ["Plane-wave PAW DFT on slabs in VASP 6.6.1, with no zero-point terms. A learned potential proposed the structures, r²SCAN+rVV10 converged them, and any other method is a single point on those. Where 17 saddles from the same search were set against experiments, mostly for small molecules on silicon and metals, r²SCAN+rVV10's energy from the gas was off by 0.38 eV on average (70% of their mean size), and too low in 16. Against seven measured activation energies of eliminations from silanes, halodisilanes and germanes in the gas, r²SCAN+rVV10 with zero-point terms was off by 0.18 eV on average (8%), and missed our mark on the changes between like reactions (0.28 eV off, or about 100% of their mean size). On those molecules ωB97M-V (7%) and CCSD(T) (5%) met our marks. The highest step of one atom's removal didn't predict the measured activation energies of eight whole etches of Si and SiO₂, and missed our mark. Three of those, all by halogens or their atoms, had a stage for which no path to a stable product was found, and the other five were off by 0.8 eV on average (about 80%). These checks, and any counts of repeated searches, are from calculations in our DFT code, another code. The quickest 26 of 28 steps that were searched afresh in both codes had the same sort of outcome, though in one a search found only a part of the path. Their r²SCAN+rVV10 barriers and other energies differed by a mean 0.018 eV (under 2%), and by at most 0.05 eV but for two reaction energies (0.13 and 0.28 eV), whose searches probably found different products. The other 2 weren't compared. RPBE has no dispersion term, so can put a state that dispersion binds, as it does a large adsorbed molecule, far too high. The methods' agreement is therefore also counted without it. A value “on a cluster” is a hybrid's on the slab, corrected to the named method on a cluster that is cut from it, and so isn't independent of that hybrid's."], "members": [{"member": "HCl", "r²SCAN+rVV10": 1.95, "CCSD(T) on a cluster": 2.31, "HSE06-D3(BJ)": 2.08, "rev-vdW-DF2": 1.88, "RPBE": 2.07, "ωB97M-V on a cluster": 2.26}, {"member": "HF", "r²SCAN+rVV10": 2.02, "CCSD(T) on a cluster": 2.42, "HSE06-D3(BJ)": 2.23, "rev-vdW-DF2": 1.98, "RPBE": 2.03, "ωB97M-V on a cluster": 2.31}, {"member": "H₂O", "r²SCAN+rVV10": 2.02, "CCSD(T) on a cluster": 2.3, "HSE06-D3(BJ)": 2.11, "rev-vdW-DF2": 1.97, "RPBE": 1.91, "ωB97M-V on a cluster": 2.21}], "agreement": {"margin": 0.03, "all methods but CCSD(T) on a cluster and RPBE and ωB97M-V on a cluster": {"on_each_member's_sign": {"agree": 3, "disagree": 0}, "on_each_pair's_order": {"agree": 1, "disagree": 0, "too_close_to_tell": 2}}, "all methods": {"on_each_member's_sign": {"agree": 3, "disagree": 0}, "on_each_pair's_order": {"agree": 0, "disagree": 2, "too_close_to_tell": 1}}, "HSE06-D3(BJ) against r²SCAN+rVV10": {"on_each_member's_sign": {"agree": 3, "disagree": 0}, "on_each_pair's_order": {"agree": 1, "disagree": 0, "too_close_to_tell": 2}, "mean_difference": 0.143, "mean_absolute_difference_as_percent_of_the_mean_size": 7.2, "mean_absolute_difference_in_changes_between_members_as_percent_of_their_mean_size": 171.4}, "rev-vdW-DF2 against r²SCAN+rVV10": {"on_each_member's_sign": {"agree": 3, "disagree": 0}, "on_each_pair's_order": {"agree": 2, "disagree": 0, "too_close_to_tell": 1}, "mean_difference": -0.0533, "mean_absolute_difference_as_percent_of_the_mean_size": 2.7, "mean_absolute_difference_in_changes_between_members_as_percent_of_their_mean_size": 42.9}, "CCSD(T) on a cluster against r²SCAN+rVV10": {"on_each_member's_sign": {"agree": 3, "disagree": 0}, "on_each_pair's_order": {"agree": 1, "disagree": 0, "too_close_to_tell": 2}, "mean_difference": 0.347, "mean_absolute_difference_as_percent_of_the_mean_size": 17.4, "mean_absolute_difference_in_changes_between_members_as_percent_of_their_mean_size": 171.4}, "RPBE against r²SCAN+rVV10": {"on_each_member's_sign": {"agree": 3, "disagree": 0}, "on_each_pair's_order": {"agree": 0, "disagree": 2, "too_close_to_tell": 1}, "mean_difference": 0.00667, "mean_absolute_difference_as_percent_of_the_mean_size": 4.0, "mean_absolute_difference_in_changes_between_members_as_percent_of_their_mean_size": 328.6}, "ωB97M-V on a cluster against r²SCAN+rVV10": {"on_each_member's_sign": {"agree": 3, "disagree": 0}, "on_each_pair's_order": {"agree": 1, "disagree": 1, "too_close_to_tell": 1}, "mean_difference": 0.263, "mean_absolute_difference_as_percent_of_the_mean_size": 13.2, "mean_absolute_difference_in_changes_between_members_as_percent_of_their_mean_size": 171.4}}}, {"quantity": "the saddle's energy from the gas, in eV", "methods_and_checks": ["Plane-wave PAW DFT on slabs in VASP 6.6.1, with no zero-point terms. A learned potential proposed the structures, r²SCAN+rVV10 converged them, and any other method is a single point on those. Where 17 saddles from the same search were set against experiments, mostly for small molecules on silicon and metals, r²SCAN+rVV10's energy from the gas was off by 0.38 eV on average (70% of their mean size), and too low in 16. Against seven measured activation energies of eliminations from silanes, halodisilanes and germanes in the gas, r²SCAN+rVV10 with zero-point terms was off by 0.18 eV on average (8%), and missed our mark on the changes between like reactions (0.28 eV off, or about 100% of their mean size). On those molecules ωB97M-V (7%) and CCSD(T) (5%) met our marks. The highest step of one atom's removal didn't predict the measured activation energies of eight whole etches of Si and SiO₂, and missed our mark. Three of those, all by halogens or their atoms, had a stage for which no path to a stable product was found, and the other five were off by 0.8 eV on average (about 80%). These checks, and any counts of repeated searches, are from calculations in our DFT code, another code. The quickest 26 of 28 steps that were searched afresh in both codes had the same sort of outcome, though in one a search found only a part of the path. Their r²SCAN+rVV10 barriers and other energies differed by a mean 0.018 eV (under 2%), and by at most 0.05 eV but for two reaction energies (0.13 and 0.28 eV), whose searches probably found different products. The other 2 weren't compared. RPBE has no dispersion term, so can put a state that dispersion binds, as it does a large adsorbed molecule, far too high. The methods' agreement is therefore also counted without it. A value “on a cluster” is a hybrid's on the slab, corrected to the named method on a cluster that is cut from it, and so isn't independent of that hybrid's."], "members": [{"member": "HCl", "r²SCAN+rVV10": 1.7, "CCSD(T) on a cluster": 2.07, "HSE06-D3(BJ)": 1.81, "rev-vdW-DF2": 1.63, "RPBE": 2.1, "ωB97M-V on a cluster": 2.02}, {"member": "HF", "r²SCAN+rVV10": 1.73, "CCSD(T) on a cluster": 2.22, "HSE06-D3(BJ)": 1.98, "rev-vdW-DF2": 1.71, "RPBE": 1.95, "ωB97M-V on a cluster": 2.07}, {"member": "H₂O", "r²SCAN+rVV10": 1.75, "CCSD(T) on a cluster": 2.09, "HSE06-D3(BJ)": 1.87, "rev-vdW-DF2": 1.73, "RPBE": 1.92, "ωB97M-V on a cluster": 1.98}], "agreement": {"margin": 0.03, "all methods but CCSD(T) on a cluster and RPBE and ωB97M-V on a cluster": {"on_each_member's_sign": {"agree": 3, "disagree": 0}, "on_each_pair's_order": {"agree": 1, "disagree": 0, "too_close_to_tell": 2}}, "all methods": {"on_each_member's_sign": {"agree": 3, "disagree": 0}, "on_each_pair's_order": {"agree": 0, "disagree": 2, "too_close_to_tell": 1}}, "HSE06-D3(BJ) against r²SCAN+rVV10": {"on_each_member's_sign": {"agree": 3, "disagree": 0}, "on_each_pair's_order": {"agree": 1, "disagree": 0, "too_close_to_tell": 2}, "mean_difference": 0.16, "mean_absolute_difference_as_percent_of_the_mean_size": 9.3, "mean_absolute_difference_in_changes_between_members_as_percent_of_their_mean_size": 280.0}, "rev-vdW-DF2 against r²SCAN+rVV10": {"on_each_member's_sign": {"agree": 3, "disagree": 0}, "on_each_pair's_order": {"agree": 1, "disagree": 0, "too_close_to_tell": 2}, "mean_difference": -0.0367, "mean_absolute_difference_as_percent_of_the_mean_size": 2.1, "mean_absolute_difference_in_changes_between_members_as_percent_of_their_mean_size": 100.0}, "CCSD(T) on a cluster against r²SCAN+rVV10": {"on_each_member's_sign": {"agree": 3, "disagree": 0}, "on_each_pair's_order": {"agree": 0, "disagree": 0, "too_close_to_tell": 3}, "mean_difference": 0.4, "mean_absolute_difference_as_percent_of_the_mean_size": 23.2, "mean_absolute_difference_in_changes_between_members_as_percent_of_their_mean_size": 300.0}, "RPBE against r²SCAN+rVV10": {"on_each_member's_sign": {"agree": 3, "disagree": 0}, "on_each_pair's_order": {"agree": 0, "disagree": 1, "too_close_to_tell": 2}, "mean_difference": 0.263, "mean_absolute_difference_as_percent_of_the_mean_size": 15.3, "mean_absolute_difference_in_changes_between_members_as_percent_of_their_mean_size": 460.0}, "ωB97M-V on a cluster against r²SCAN+rVV10": {"on_each_member's_sign": {"agree": 3, "disagree": 0}, "on_each_pair's_order": {"agree": 0, "disagree": 1, "too_close_to_tell": 2}, "mean_difference": 0.297, "mean_absolute_difference_as_percent_of_the_mean_size": 17.2, "mean_absolute_difference_in_changes_between_members_as_percent_of_their_mean_size": 220.0}}}, {"quantity": "the adsorption energy, in eV", "methods_and_checks": ["Plane-wave PAW DFT on slabs in VASP 6.6.1, with no zero-point terms. A learned potential proposed the structures, r²SCAN+rVV10 converged them, and any other method is a single point on those. Where 17 saddles from the same search were set against experiments, mostly for small molecules on silicon and metals, r²SCAN+rVV10's energy from the gas was off by 0.38 eV on average (70% of their mean size), and too low in 16. Against seven measured activation energies of eliminations from silanes, halodisilanes and germanes in the gas, r²SCAN+rVV10 with zero-point terms was off by 0.18 eV on average (8%), and missed our mark on the changes between like reactions (0.28 eV off, or about 100% of their mean size). On those molecules ωB97M-V (7%) and CCSD(T) (5%) met our marks. The highest step of one atom's removal didn't predict the measured activation energies of eight whole etches of Si and SiO₂, and missed our mark. Three of those, all by halogens or their atoms, had a stage for which no path to a stable product was found, and the other five were off by 0.8 eV on average (about 80%). These checks, and any counts of repeated searches, are from calculations in our DFT code, another code. The quickest 26 of 28 steps that were searched afresh in both codes had the same sort of outcome, though in one a search found only a part of the path. Their r²SCAN+rVV10 barriers and other energies differed by a mean 0.018 eV (under 2%), and by at most 0.05 eV but for two reaction energies (0.13 and 0.28 eV), whose searches probably found different products. The other 2 weren't compared. RPBE has no dispersion term, so can put a state that dispersion binds, as it does a large adsorbed molecule, far too high. The methods' agreement is therefore also counted without it. A value “on a cluster” is a hybrid's on the slab, corrected to the named method on a cluster that is cut from it, and so isn't independent of that hybrid's."], "members": [{"member": "HCl", "r²SCAN+rVV10": -0.25, "CCSD(T) on a cluster": -0.23, "HSE06-D3(BJ)": -0.27, "rev-vdW-DF2": -0.25, "RPBE": 0.03, "ωB97M-V on a cluster": -0.24}, {"member": "HF", "r²SCAN+rVV10": -0.29, "CCSD(T) on a cluster": -0.21, "HSE06-D3(BJ)": -0.25, "rev-vdW-DF2": -0.26, "RPBE": -0.08, "ωB97M-V on a cluster": -0.24}, {"member": "H₂O", "r²SCAN+rVV10": -0.27, "CCSD(T) on a cluster": -0.21, "HSE06-D3(BJ)": -0.24, "rev-vdW-DF2": -0.25, "RPBE": 0.01, "ωB97M-V on a cluster": -0.23}], "agreement": {"margin": 0.03, "all methods but CCSD(T) on a cluster and RPBE and ωB97M-V on a cluster": {"on_each_member's_sign": {"agree": 3, "disagree": 0}, "on_each_pair's_order": {"agree": 0, "disagree": 0, "too_close_to_tell": 3}}, "all methods": {"on_each_member's_sign": {"agree": 1, "disagree": 0, "too_close_to_tell": 2}, "on_each_pair's_order": {"agree": 0, "disagree": 0, "too_close_to_tell": 3}}, "HSE06-D3(BJ) against r²SCAN+rVV10": {"on_each_member's_sign": {"agree": 3, "disagree": 0}, "on_each_pair's_order": {"agree": 0, "disagree": 0, "too_close_to_tell": 3}, "mean_difference": 0.0167, "mean_absolute_difference_as_percent_of_the_mean_size": 11.1, "mean_absolute_difference_in_changes_between_members_as_percent_of_their_mean_size": null}, "rev-vdW-DF2 against r²SCAN+rVV10": {"on_each_member's_sign": {"agree": 3, "disagree": 0}, "on_each_pair's_order": {"agree": 0, "disagree": 0, "too_close_to_tell": 3}, "mean_difference": 0.0167, "mean_absolute_difference_as_percent_of_the_mean_size": 6.2, "mean_absolute_difference_in_changes_between_members_as_percent_of_their_mean_size": null}, "CCSD(T) on a cluster against r²SCAN+rVV10": {"on_each_member's_sign": {"agree": 3, "disagree": 0}, "on_each_pair's_order": {"agree": 0, "disagree": 0, "too_close_to_tell": 3}, "mean_difference": 0.0533, "mean_absolute_difference_as_percent_of_the_mean_size": 19.8, "mean_absolute_difference_in_changes_between_members_as_percent_of_their_mean_size": null}, "RPBE against r²SCAN+rVV10": {"on_each_member's_sign": {"agree": 1, "disagree": 0, "too_close_to_tell": 2}, "on_each_pair's_order": {"agree": 1, "disagree": 0, "too_close_to_tell": 2}, "mean_difference": 0.257, "mean_absolute_difference_as_percent_of_the_mean_size": 95.1, "mean_absolute_difference_in_changes_between_members_as_percent_of_their_mean_size": null}, "ωB97M-V on a cluster against r²SCAN+rVV10": {"on_each_member's_sign": {"agree": 3, "disagree": 0}, "on_each_pair's_order": {"agree": 0, "disagree": 0, "too_close_to_tell": 3}, "mean_difference": 0.0333, "mean_absolute_difference_as_percent_of_the_mean_size": 12.3, "mean_absolute_difference_in_changes_between_members_as_percent_of_their_mean_size": null}}}, {"quantity": "the reaction energy, in eV", "methods_and_checks": ["Plane-wave PAW DFT on slabs in VASP 6.6.1, with no zero-point terms. A learned potential proposed the structures, r²SCAN+rVV10 converged them, and any other method is a single point on those. Where 17 saddles from the same search were set against experiments, mostly for small molecules on silicon and metals, r²SCAN+rVV10's energy from the gas was off by 0.38 eV on average (70% of their mean size), and too low in 16. Against seven measured activation energies of eliminations from silanes, halodisilanes and germanes in the gas, r²SCAN+rVV10 with zero-point terms was off by 0.18 eV on average (8%), and missed our mark on the changes between like reactions (0.28 eV off, or about 100% of their mean size). On those molecules ωB97M-V (7%) and CCSD(T) (5%) met our marks. The highest step of one atom's removal didn't predict the measured activation energies of eight whole etches of Si and SiO₂, and missed our mark. Three of those, all by halogens or their atoms, had a stage for which no path to a stable product was found, and the other five were off by 0.8 eV on average (about 80%). These checks, and any counts of repeated searches, are from calculations in our DFT code, another code. The quickest 26 of 28 steps that were searched afresh in both codes had the same sort of outcome, though in one a search found only a part of the path. Their r²SCAN+rVV10 barriers and other energies differed by a mean 0.018 eV (under 2%), and by at most 0.05 eV but for two reaction energies (0.13 and 0.28 eV), whose searches probably found different products. The other 2 weren't compared. RPBE has no dispersion term, so can put a state that dispersion binds, as it does a large adsorbed molecule, far too high. The methods' agreement is therefore also counted without it. A value “on a cluster” is a hybrid's on the slab, corrected to the named method on a cluster that is cut from it, and so isn't independent of that hybrid's."], "members": [{"member": "HCl", "r²SCAN+rVV10": -0.05, "CCSD(T) on a cluster": 0.1, "HSE06-D3(BJ)": 0.2, "rev-vdW-DF2": 0.04, "RPBE": -0.45, "ωB97M-V on a cluster": 0.07}, {"member": "HF", "r²SCAN+rVV10": 0.04, "CCSD(T) on a cluster": 0.19, "HSE06-D3(BJ)": 0.36, "rev-vdW-DF2": 0.15, "RPBE": -0.37, "ωB97M-V on a cluster": 0.15}, {"member": "H₂O", "r²SCAN+rVV10": 0.27, "CCSD(T) on a cluster": 0.4, "HSE06-D3(BJ)": 0.57, "rev-vdW-DF2": 0.37, "RPBE": -0.11, "ωB97M-V on a cluster": 0.39}], "agreement": {"margin": 0.03, "all methods but CCSD(T) on a cluster and RPBE and ωB97M-V on a cluster": {"on_each_member's_sign": {"agree": 2, "disagree": 1}, "on_each_pair's_order": {"agree": 3, "disagree": 0}}, "all methods": {"on_each_member's_sign": {"agree": 0, "disagree": 3}, "on_each_pair's_order": {"agree": 3, "disagree": 0}}, "HSE06-D3(BJ) against r²SCAN+rVV10": {"on_each_member's_sign": {"agree": 2, "disagree": 1}, "on_each_pair's_order": {"agree": 3, "disagree": 0}, "mean_difference": 0.29, "mean_absolute_difference_as_percent_of_the_mean_size": 241.7, "mean_absolute_difference_in_changes_between_members_as_percent_of_their_mean_size": 21.9}, "rev-vdW-DF2 against r²SCAN+rVV10": {"on_each_member's_sign": {"agree": 2, "disagree": 1}, "on_each_pair's_order": {"agree": 3, "disagree": 0}, "mean_difference": 0.1, "mean_absolute_difference_as_percent_of_the_mean_size": 83.3, "mean_absolute_difference_in_changes_between_members_as_percent_of_their_mean_size": 6.2}, "CCSD(T) on a cluster against r²SCAN+rVV10": {"on_each_member's_sign": {"agree": 2, "disagree": 1}, "on_each_pair's_order": {"agree": 3, "disagree": 0}, "mean_difference": 0.143, "mean_absolute_difference_as_percent_of_the_mean_size": 119.4, "mean_absolute_difference_in_changes_between_members_as_percent_of_their_mean_size": 6.3}, "RPBE against r²SCAN+rVV10": {"on_each_member's_sign": {"agree": 1, "disagree": 2}, "on_each_pair's_order": {"agree": 3, "disagree": 0}, "mean_difference": -0.397, "mean_absolute_difference_as_percent_of_the_mean_size": 330.6, "mean_absolute_difference_in_changes_between_members_as_percent_of_their_mean_size": 9.4}, "ωB97M-V on a cluster against r²SCAN+rVV10": {"on_each_member's_sign": {"agree": 2, "disagree": 1}, "on_each_pair's_order": {"agree": 3, "disagree": 0}, "mean_difference": 0.117, "mean_absolute_difference_as_percent_of_the_mean_size": 97.2, "mean_absolute_difference_in_changes_between_members_as_percent_of_their_mean_size": 3.1}}}]}